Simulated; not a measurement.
{"formula": "RbMgCl3", "space_group": "P6_3/mmc", "property": "electric field gradients and quadrupole couplings", "method": {"name": "r²SCAN+rVV10", "program": "dft", "known_error": "In our tests on 74 crystals, 83 quadrupole couplings of various elements lay typically 10% from the measured ones, and within 25% four times in five, though small ones can be far off."}, "notes": ["The gradients are for atoms at rest. Vzz is the tensor's principal value of largest size. A coupling is the size of eQVzz/h, for the isotope's tabulated quadrupole moment Q (Stone, IAEA, INDC(NDS)-0833, 2021). A site's number counts its element's sites in the structure's order.", "The remaining notes are on the crystal's structure and ground state.", "The gap of a halide in r²SCAN+rVV10 is typically 25 to 35% too narrow, by our tests."], "structure": {"cell": {"a": 7.036, "c": 11.773}, "sites": [["Rb", "2a", 0, 0, 0], ["Rb", "2c", "1/3", "2/3", 0.25], ["Mg", "4f", "1/3", "2/3", 0.6184], ["Cl", "6g", 0.5, 0, 0], ["Cl", "6h", 0.8274, 0.6548, 0.25]], "relaxed_in": "r²SCAN+rVV10", "starting_structure": "a calculated one from the Materials Project"}, "values": {"sites": {"Rb1": {"Vzz_1e21_V_per_m2": 0.83, "asymmetry": 0.0, "isotope": "87Rb", "quadrupole_coupling_size_MHz": 2.69, "highest_NQR_line_MHz": 1.34}, "Rb2": {"Vzz_1e21_V_per_m2": 0.91, "asymmetry": 0.0, "isotope": "87Rb", "quadrupole_coupling_size_MHz": 2.93, "highest_NQR_line_MHz": 1.47}, "Mg": {"Vzz_1e21_V_per_m2": -0.095, "asymmetry": 0.0, "isotope": "25Mg", "quadrupole_coupling_size_MHz": 0.459, "highest_NQR_line_MHz": 0.138}, "Cl1": {"Vzz_1e21_V_per_m2": 7.7, "asymmetry": 0.06, "Vzz_axis": "towards a neighbouring Mg", "isotope": "35Cl", "quadrupole_coupling_size_MHz": 15.2, "highest_NQR_line_MHz": 7.61}, "Cl2": {"Vzz_1e21_V_per_m2": -4.63, "asymmetry": 0.16, "Vzz_axis": "at right angles to c", "isotope": "35Cl", "quadrupole_coupling_size_MHz": 9.15, "highest_NQR_line_MHz": 4.59}}}, "ground_state": {"method": "r²SCAN+rVV10", "program": "dft", "energy_above_hull_meV_per_atom": 0, "magnetic_order": "none"}, "notes_on_the_results": {"notes": ["By Löwdin's projections, Cl1's p orbital along the axis of Vzz holds 1.87 electrons, and the two across it 1.96 each on average; Cl2's p orbital along the axis of Vzz holds 1.96 electrons, and the two across it 1.90 each on average. These counts move charge from anions to cations, so they compare only between sites with like neighbours, and to about 0.03 electron. In our tests an imbalance of under 0.2 electron followed the gradient poorly."]}, "run_times": {"this_property": ["r²SCAN+rVV10 single point with electric field gradients (20 atoms, 108 k-points): 23 s on 4 vCPUs (AMD EPYC).", "r²SCAN+rVV10 single point (20 atoms, 108 k-points): 31 s on 4 vCPUs (AMD EPYC).", "Together these used 3.6 vCPU-minutes."]}}